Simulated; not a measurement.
{"step": "CH2C(O)CHC(CH)O* → CH2C(O)CHC(C)O* + H*", "face": "Rh(100)", "about": "Part of a network of reactions for the thermal atomic layer deposition of Rh on itself. The slab was cut from the crystal at rev-vdW-DF2's lattice (a = 3.811 Å), and is 7.6 Å thick, with its lowest 60% of atoms held. In rev-vdW-DF2 its surface energy is 14% above that of the lowest face that was tried, (111). In rev-vdW-DF2's tests of this slab with Cl, CO and an adatom, a finer k-mesh than the energies' moved an energy of adsorption by up to 0.01 eV (0.6%), a wider cell (where the site was the same) by 0.007 eV (0.4%), and more held layers by 0.02 eV (1.1%), where the percentages are of those energies' mean size.", "method": "Plane-wave PAW DFT in our DFT code. rev-vdW-DF2 made the structures and vibrations, from starts that learned potentials proposed, and r²SCAN+rVV10, optB88-vdW and RPBE are single points on those structures. optB88-vdW is close kin to rev-vdW-DF2, so their agreement shows little, and RPBE has no dispersion, so it binds large fragments too weakly. A star marks what is adsorbed. Each fragment is alone in its cell on a clean face, where a film that grows is crowded and rough. Energies are electronic, with no zero-point energy unless they say so. The slab is Rh80, with its lowest 48 atoms held, in a cell of 1.16 nm² by 25 Å, with a dipole correction. Its k-mesh is 2×2 shifted for structures and 3×3 for energies, which are extrapolated from a Gaussian smearing of 0.2 eV. Each energy had a search for lower electronic states. rev-vdW-DF2's also tested for a magnet, and the other methods have spin only where it found one. Wavenumbers are with the slab held still, so by the reduced mass the stretch of a bond to one of its atoms is too low, by up to about half where that atom is much the lighter. Reactants and products are each at their lowest found, and apart, from runs that aren't among those timed here. Atoms count as bonded within 1.22 times the sum of their covalent radii plus 0.1 Å, and hollows of different stacking aren't told apart.", "search": "The learned potential PET-MAD began 18 scans and 40 guesses with the bonds half made, and refined the lowest, which it also tried at 24 other places. Another learned potential climbed from 32 copies of the lowest tops. DFT tried 2 of the lowest paths, and a lower one may exist. Moves between sites and conformers are taken to be faster than the step. One calculator jumped between all these structures, which is the likely cause of any warning on its trajectory's energy.", "known_errors": ["Against 15 barriers of small molecules on Ru, Rh, Ir and NiAl, derived from measurements (three are those of functionals that match molecular beams, one of them RPBE), the mean absolute error was 0.41 eV (46% of the mean size) in rev-vdW-DF2, 0.50 (55%) in r²SCAN+rVV10, 0.35 (39%) in optB88-vdW and 0.16 (18%) in RPBE. On average rev-vdW-DF2 put the 7 from the gas 0.56 eV (77%) too low, the 5 splittings on the surface 0.29 eV (31%) too low and the 3 recombinations 0.28 eV (22%) too high. In rev-vdW-DF2, 29 differences between them of over 0.2 eV (0.87 on average) were 58% off, and 86% had the right sign. So rev-vdW-DF2 missed our pass mark (0.2 eV and 25%, with differences under 50% off and 85% right in sign). RPBE met it. Trends between faces are barely tested. No measured case had a halogen, a precursor or a large ligand, or was on Mo or a silicide.", "A random 162 steps were searched again on PET-MAD alone, about three times as hard and from another seed. In rev-vdW-DF2 its top was over 0.1 eV lower (about 14% of a typical barrier) in 24, and that much higher in 11. Only 10 of the lower ones were converged saddles that lead to the products, and those were at most 0.5 eV lower.", "As a test of the program alone, VASP made r²SCAN+rVV10 single points on the same structures for 1099 steps of smaller fragments without spin. Its barriers differed from our DFT code's by a mean 0.004 eV (0.6% of their mean size), and by at most 0.03."], "outcome": "The top is a saddle that was converged on DFT's forces, with a negative curvature along its mode. DFT relaxations from its two sides gave the structures before and after it. Those could stop at 0.05 eV/Å, so either may be a shelf and no true minimum.", "top_above_the_reactants_eV": {"rev-vdW-DF2": 0.64, "r²SCAN+rVV10": 0.69, "optB88-vdW": 0.71, "RPBE": 0.48, "range": "0.23 eV, 37% of their mean size (0.07 eV without RPBE)"}, "reaction_energy_eV": {"rev-vdW-DF2": -0.04, "r²SCAN+rVV10": -0.04, "optB88-vdW": 0.03, "RPBE": -0.2, "range": "0.23 eV, of values near zero (0.07 eV without RPBE)", "signs": "too near zero to tell"}, "rates": {"about": "By transition-state theory, at kT/h over the highest in free energy of the top and the two sides, with no tunnelling, diffusion or count of equivalent paths. Where two fragments meet, a constant is per site, and is to be multiplied by both coverages. The adsorbate's atoms vibrate harmonically on a rigid slab, with imaginary modes and those under 50 cm⁻¹ raised to that, which understates the entropy of what is loosely bound.", "°C": [200, 300, 400], "forward": {"rev-vdW-DF2_zero_point_change_to_the_top_eV": -0.14, "rev-vdW-DF2_prefactor_over_the_top_at_300_°C_per_s": "3.6e+13", "log10_rate_constant_per_s": {"rev-vdW-DF2": [8.2, 9.2, 9.9], "r²SCAN+rVV10": [7.6, 8.7, 9.5], "optB88-vdW": [7.4, 8.6, 9.4], "RPBE": [9.8, 10.6, 11.1], "range": [2.4, 2.0, 1.7], "range_without_RPBE": [0.8, 0.6, 0.5]}}, "backward": {"rev-vdW-DF2_zero_point_change_to_the_top_eV": 0.0, "rev-vdW-DF2_prefactor_over_the_top_at_300_°C_per_s": "5.0e+12", "log10_rate_constant_per_s": {"rev-vdW-DF2": [5.4, 6.7, 7.6], "r²SCAN+rVV10": [4.9, 6.3, 7.3], "optB88-vdW": [5.4, 6.7, 7.6], "RPBE": [5.4, 6.7, 7.6], "range": [0.5, 0.4, 0.3], "range_without_RPBE": [0.5, 0.4, 0.3]}}}, "in_rev-vdW-DF2": {"apart": {"CH2C(O)CHC(CH)O*": "C to 2 Rh (×2); O to 1 Rh; C to 1 Rh (×3); O to 2 Rh", "CH2C(O)CHC(C)O*": "C to 4 Rh; C to 1 Rh (×3); O to 2 Rh", "H*": "H to 2 Rh"}, "along_the_path": {"before": {"eV_against_the_top_on_the_structures_mesh": -0.02, "parting_C1–H2_Å": 1.24, "bonded": "C to 3 Rh; H to 1 Rh; C to 1 Rh (×3); O to 2 Rh"}, "top": {"eV_against_the_top_on_the_structures_mesh": 0.0, "parting_C1–H2_Å": 1.42, "bonded": "C to 4 Rh; H to 1 Rh; C to 1 Rh (×3); O to 2 Rh"}, "after": {"eV_against_the_top_on_the_structures_mesh": -0.68, "parting_C1–H2_Å": 2.95, "bonded": "C to 4 Rh; H to 2 Rh; C to 1 Rh (×3); O to 2 Rh"}}, "at_the_top": {"bonds_to_the_slab_Å": {"C1–Rh(s)": [2.03, 2.1, 2.13, 2.51], "H2–Rh(s)": [1.66], "C5–Rh(s)": [2.13], "C7–Rh(s)": [2.5], "C8–Rh(s)": [2.12], "O11–Rh(s)": [2.14, 2.17]}, "own_bonds_Å": {"C1–C3": 1.49, "C3–O4": 1.22, "C3–C5": 1.5, "C5–C7": 1.45, "C7–C8": 1.44, "C7–O11": 1.35}, "bader_charge_e": -0.9, "bader_charges_e": {"C1": -0.4, "C3": 1.01, "O4": -1.07, "C5": -0.11, "C7": 0.55, "C8": -0.1, "O11": -1.01}, "work_function_eV": {"clean": 5.37, "with_it": 5.5}, "d_band_centre_of_the_bonded_atoms_when_clean_eV": -1.69, "largest_move_of_a_slab_atom_Å": 0.18, "wavenumbers_cm-1": "385i 65 137 171 241 283 296 332 361 396 412 435 498 562 582 640 698 716 843 884 917 926 978 1108 1163 1249 1330 1409 1628 1806 3003 3044 3087", "structure_Å": "C1 0.00 0.00 1.13; H2 1.01 -0.82 1.69; C3 -0.48 0.62 2.40; O4 0.14 0.63 3.45; C5 -1.77 1.36 2.18; H6 -1.87 2.27 2.77; C7 -3.00 0.63 1.96; C8 -4.29 1.24 2.16; H9 -5.10 0.56 2.43; H10 -4.29 2.20 2.68; O11 -2.96 -0.68 1.66; Rh(s) -1.47 -1.13 0.15; Rh(s) -1.59 1.64 0.08; Rh(s) 1.24 -1.23 0.10; Rh(s) 1.08 1.51 0.07; Rh(s) -4.32 1.58 0.07; Rh(s) -4.29 -1.18 0.06"}}, "run_times": ["a search for a fragment's poses with the learned potential PET-MAD (91 atoms): 847 s on 16 vCPUs (AMD EPYC).", "a search for a step's saddles with the learned potential PET-MAD (91 atoms): 562 s on 16 vCPUs (AMD EPYC).", "rev-vdW-DF2 search for a saddle and its ends in our DFT code, with the learned potential PET-MAD choosing the steps (91 atoms): 876 s on 16 vCPUs (Intel Xeon).", "rev-vdW-DF2 relaxation of a slab in our DFT code (80 atoms): 67 s on 16 vCPUs (Intel Xeon).", "rev-vdW-DF2 single point on a slab in our DFT code, with a search for lower electronic states, 3 runs (80 to 91 atoms): 36 to 509 s each on 16 vCPUs (AMD EPYC, Intel Xeon).", "r²SCAN+rVV10 single point on a slab in our DFT code, with a search for lower electronic states, 2 runs (80 to 91 atoms): 157 to 220 s each on 16 vCPUs (AMD EPYC).", "optB88-vdW single point on a slab in our DFT code, with a search for lower electronic states, 2 runs (80 to 91 atoms): 73 to 129 s each on 16 vCPUs (AMD EPYC, Intel Xeon).", "RPBE single point on a slab in our DFT code, with a search for lower electronic states, 2 runs (80 to 91 atoms): 63 to 153 s each on 16 vCPUs (AMD EPYC, Intel Xeon).", "searches for saddles and their ends with a learned potential, and not DFT (91 atoms): 25 s on one shared H100.", "rev-vdW-DF2 force constants of an adsorbate by finite differences in our DFT code, 2 runs (91 atoms): 859 to 1,483 s each on 16 vCPUs (Intel Xeon)."]}